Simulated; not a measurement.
{"formula": "Cu(OH)F", "space_group": "P2_1/c", "property": "magnetic ordering temperature, exchange couplings and magnons", "method": {"name": "r²SCAN+U+rVV10 (U = 3 eV on Cu) fit to collinear orders' energies, with a classical Monte Carlo", "program": "The DFT code and UppASD 6.0.2", "known_error": "Our tests had too few crystals with such spins to give its error."}, "notes": ["The couplings are from the energies of collinear orders, with the relaxed crystal held. 25 runs were made, in cells of up to 32 atoms. The k-meshes have 30 to 60 points.", "The magnons are from linear spin-wave theory without anisotropy.", "Without a U, this fit gave KCuF₃ five times its measured temperature, so with spins on Cu its temperatures may be far too high.", "The Curie–Weiss temperature is much rougher than an ordering temperature, and can have the wrong sign where couplings compete.", "A coupling's neighbours are the number of such pairs that an atom of its first site has, on average.", "With the same couplings, quantum spins S would have mean-field and Curie–Weiss temperatures (S + 1)/S times as large as these classical ones.", "With a U the couplings and magnons may still be too strong. Classical spins order too low, which can hide that in the temperature.", "The remaining notes are on the crystal's structure and ground state.", "In our tests on ten oxides and oxychlorides of divalent Cu, the gap in r²SCAN with a U missed measured ones by 0.4 eV on average, and was from 1.0 too narrow to 0.4 too wide.", "r²SCAN+U+rVV10 can choose the wrong magnetic order, or give one to a crystal that really has none."], "caution": "Some of these results are doubtful; see the notes after them.", "structure": {"cell": {"a": 5.041, "b": 6.3, "c": 5.269, "beta": 113.06}, "sites": [["Cu", "4e", 0.0086, 0.1208, 0.2423], ["O", "4e", 0.1789, 0.637, 0.6635], ["H", "4e", 0.3923, 0.6357, 0.7484], ["F", "4e", 0.2671, 0.1148, 0.6301]], "relaxed_in": "r²SCAN+U+rVV10 (U = 3 eV on Cu)", "starting_structure": "a measured one from the Crystallography Open Database"}, "values": {"neel_temperature_K": 8.3, "mean_field_temperature_K": 16, "curie_weiss_temperature_K": 11, "model_keeps_the_order": true, "magnon_bandwidth_meV": 16, "fastest_magnon_speed_km_per_s": 0.92, "slowest_magnon_speed_km_per_s": 0.33, "mean_spins_with_what_they_induce_μB": {"Cu": 1.0}, "chief_couplings": [{"pair": "Cu–Cu", "distance_Å": 2.94, "neighbours": 1, "spins": "parallel", "J_meV": 2.12}, {"pair": "Cu–Cu", "distance_Å": 3.1, "neighbours": 2, "spins": "parallel", "J_meV": -0.07}, {"pair": "Cu–Cu", "distance_Å": 3.15, "neighbours": 2, "spins": "parallel", "J_meV": 0.9}, {"pair": "Cu–Cu", "distance_Å": 3.15, "neighbours": 1, "spins": "parallel", "J_meV": 0.09}, {"pair": "Cu–Cu", "distance_Å": 4.87, "neighbours": 1, "spins": "opposed", "J_meV": -0.41}, {"pair": "Cu–Cu", "distance_Å": 4.96, "neighbours": 2, "spins": "opposed", "J_meV": -0.16}, {"pair": "Cu–Cu", "distance_Å": 5.27, "neighbours": 2, "spins": "parallel", "J_meV": 0.05}, {"pair": "Cu–Cu", "distance_Å": 5.69, "neighbours": 2, "spins": "opposed", "J_meV": 0.08}, {"pair": "Cu–Cu", "distance_Å": 6.04, "neighbours": 2, "spins": "parallel", "J_meV": -0.21}]}, "ground_state": {"method": "r²SCAN+U+rVV10", "program": "dft", "energy_above_hull_meV_per_atom": 0, "magnetic_order": "antiferromagnetic"}, "notes_on_the_results": {"notes": ["They are fitted to E = −Σ J e·e over pairs of unit vectors, so a positive J favours parallel spins. There are 16 couplings, out to 6.3 Å, which take in those of longer bonds. Of the couplings, 7 are too small to tell from none, and taken as none. The fit has no separate term for 2 bonds within that reach. The fit misses the energies by 0.04 meV per spin, where those energies span 4.0 meV per spin. So large a misfit could hide weak couplings that matter, so the results are rough.", "All of one atom's couplings add up to: Cu +4.15 meV. In such a sum each counts as positive where it favours this order. In the model, parallel spins lie 0.59 meV per spin above this order, with the structure held.", "In the model this order is stable against every small turn, so no spiral, canting or other order lies lower."]}, "run_times": {"this_property": ["r²SCAN+U+rVV10 single point, 22 runs (spin-polarised): from 10 s (16 atoms, 60 k-points) to 17 s (32 atoms, 36 k-points) on 16 vCPUs (AMD EPYC), summing to 4.8 min.", "r²SCAN+U+rVV10 single point, 3 runs (16 atoms, 60 k-points, spin-polarised): 17 to 29 s each on 4 vCPUs (AMD EPYC), summing to 72 s.", "UppASD, classical Heisenberg Monte Carlo temperature scan with the model's ground state and spin waves (8 spins and 60 couplings per cell, supercells of some thousands of spins): 21 s on 16 vCPUs (AMD EPYC).", "Together these used 87 vCPU-minutes."]}}